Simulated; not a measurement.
{"formula": "C12H8Cl2N2", "space_group": "P2_1/c", "property": "Bader charges", "method": {"name": "r²SCAN+rVV10, with Bader's analysis of the density", "program": "our DFT code", "known_error": "In our tests on over 100 crystals, our DFT code's and VASP's mean charges of an element differed by 0.01 e in the median, and by about 0.3 e at most, in perchlorates, where our DFT code's match a calculation with all the electrons."}, "notes": ["Sites are numbered by element in the order of the structure's list, and are given only where an element's atoms differ by 0.05 e or more.", "A Bader charge is not an oxidation state: in a salt it's usually smaller, and in an alloy it also counts how the atoms share the space.", "Our own script averages the atoms' charges, and gives any maximum of the density on a bond between two like atoms of a non-metal or metalloid to those atoms.", "The remaining notes are on the crystal's structure and ground state.", "In a crystal of molecules, the gap in r²SCAN+rVV10 was typically 35 to 45% narrower than by G₀W₀ in our tests."], "values": {"mean_charges_e": {"C": 0.07, "H": 0.09, "N": -0.51, "Cl": -0.25}, "charges_of_unlike_sites_e": {"C1": -0.02, "C2": 0.39, "C3": 0.01, "C4": -0.02, "C5": 0.03, "C6": 0.02}, "mean_basin_volumes_Å3": {"C": 10.3, "H": 6.0, "N": 13.1, "Cl": 28.1}}, "structure": {"cell": {"a": 9.725, "b": 4.637, "c": 11.246, "beta": 90.89}, "sites": [["C", "4e", 0.114, 0.1435, 0.3604], ["C", "4e", 0.1287, 0.2368, 0.4785], ["C", "4e", 0.2024, 0.5623, 0.8161], ["C", "4e", 0.2324, 0.1184, 0.5508], ["C", "4e", 0.3066, 0.6725, 0.8893], ["C", "4e", 0.3222, 0.5858, 0.0068], ["H", "4e", 0.0338, 0.2331, 0.3037], ["H", "4e", 0.1917, 0.6346, 0.7247], ["H", "4e", 0.2426, 0.19, 0.6422], ["H", "4e", 0.4034, 0.6757, 0.0623], ["N", "4e", 0.0458, 0.0546, 0.0332], ["Cl", "4e", 0.419, 0.5758, 0.3312]], "relaxed_in": "r²SCAN+rVV10", "starting_structure": "a measured one from the Crystallography Open Database"}, "ground_state": {"method": "r²SCAN+rVV10", "program": "our DFT code", "energy_above_hull_meV_per_atom": 385, "magnetic_order": "none"}, "run_times": {"this_property": ["Our DFT code, r²SCAN+rVV10 single point with Bader charges (48 atoms, 84 k-points): 35 s on 16 vCPUs (Intel Xeon)."]}}